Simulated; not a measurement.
{"formula": "ZnNi2IrO6", "space_group": "R3", "property": "Mössbauer parameters", "of": {"nucleus": "193Ir"}, "method": {"name": "r²SCAN", "program": "dft", "known_error": "These runs use the DFT code's usual PAW data, as the ground state did."}, "notes": ["The hyperfine field rests on the calculated magnetic order, leaves out its orbital and dipolar parts, which can be as large, and isn't given as a value. It has hardly been tested at this nucleus, and may be several times off.", "Spin–orbit coupling is left out, which can move the gradients at and beside Ir. In our tests it moved some heavy elements' by next to nothing, and Bi's in Bi₂Se₃ by over half.", "The gradients are those of the magnetic state, whose order, uneven filling of the orbitals or slight distortion can give a site a gradient or an asymmetry that the structure's symmetry forbids.", "The gradient at Ir depends on how its open d shell is filled, which spin–orbit coupling, left out here, can change. In our tests on four salts of Fe with nearly degenerate d orbitals, the splittings were mostly 1.6 to 3 times too large.", "The remaining notes are on the crystal's structure and ground state.", "The magnetic orders were compared without spin–orbit coupling, which is strong on Ir, and can change which is lowest.", "r²SCAN+U can choose the wrong magnetic order, or give one to a crystal that really has none."], "caution": "Some of these results are doubtful; see the notes after them.", "values": {"sites": {"Ir": {"isomer_shift_mm_per_s": 0.26, "quadrupole_splitting_mm_per_s": 1.12, "Vzz_1e21_V_per_m2": 7.26, "asymmetry": 0, "Vzz_axis": "along c", "contact_hyperfine_field_T": null}}}, "structure": {"cell": {"a": 5.088, "c": 13.686}, "sites": [["Zn", "3a", 0, 0, 0], ["Ni", "3a", 0, 0, 0.211], ["Ni", "3a", 0, 0, 0.7186], ["Ir", "3a", 0, 0, 0.5181], ["O", "9b", 0.0068, 0.3568, 0.7834], ["O", "9b", 0.0413, 0.6736, 0.2787]], "relaxed_in": "r²SCAN+U (U = 2.4 eV on Ni)", "starting_structure": "a calculated one from the Alexandria database"}, "ground_state": {"method": "r²SCAN+U", "program": "dft", "energy_above_hull_meV_per_atom": 50, "magnetic_order": "ferrimagnetic"}, "notes_on_the_results": {"notes": ["The parameters are for atoms at rest. Velocities are for the γ ray of 73 keV. They are calculated without the U, on the structure and in the magnetic order that r²SCAN+U gave. The splitting has the sign of eQVzz, for the ground level's tabulated quadrupole moment Q of +751 mb (Stone, IAEA, INDC(NDS)-0833, 2021).", "At Ir the calculation gives a contact hyperfine field of +64.3 T, counted as positive along the crystal's net spin moment.", "By Löwdin's projections in the DFT code, Ir's d orbitals hold 6.69 electrons, and dxy + dx²−y² − (dxz + dyz)/2 − dz² is +0.05, with z along the axis of Vzz. These counts move charge from anions to cations, so they compare only between sites with like neighbours, and to about 0.03 electron. A positive imbalance makes Vzz more positive, but uneven p orbitals, which aren't counted, often outweigh it.", "The isomer shift is against Ir metal, from the density at the nucleus by a straight line that is fitted to the measured shifts of 7 sites. So few sites make the known error itself unsure, and five of them are complex ions, which we calculated in salts of our own choice.", "By the DFT code in r²SCAN the crystal is a metal, with moments of up to 1.43 μB, so these values are of another state than the DFT code's in r²SCAN+U.", "The remaining notes are on the crystal's structure and ground state.", "The electrons with a U may settle in several states, and this is the lowest that a search found in this cell.", "The crystal has moments on Ir, which has no U, and in our tests on such compounds so narrow a gap in r²SCAN+U was typically a seventh of HSE06's."]}, "run_times": {"this_property": ["r²SCAN single point with electric field gradients (10 atoms, 16×16×16 k-mesh, spin-polarised): 2.4 min on 16 vCPUs (Intel Xeon).", "r²SCAN single point with electric field gradients on a coarser k-mesh as a check (10 atoms, 2,000 k-points, spin-polarised): 95 s on 16 vCPUs (Intel Xeon).", "r²SCAN single point (10 atoms, 98 k-points, spin-polarised): 25 s on 4 vCPUs (AMD EPYC).", "r²SCAN single point, 2 runs (10 atoms, 10×10×10 k-mesh, spin-polarised): 53 to 57 s each on 16 vCPUs (AMD EPYC).", "Together these used 94 vCPU-minutes."]}}